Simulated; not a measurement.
{"formula": "SrRu4Ge6", "space_group": "I-42m", "property": "optical response and colour of a metal", "method": {"name": "r²SCAN", "program": "dft", "known_error": "In our tests on 21 metals, its reflectance near 633 nm missed the measured one by 4 percentage points in the median, but by 19 to 28 in copper, TiN and AuAl₂, and in an earlier test by 38 in VN."}, "notes": ["The spectrum is that of independent particles, without local fields or spin–orbit coupling. The free electrons' damping isn't calculated, but taken as 0.1 eV. The transitions between bands are smeared by 0.1 eV, and their lifetimes, which would smooth peaks and dips, are left out.", "A reflectance is a flat surface's at normal incidence, and the colour is that of its mirror reflection in daylight. They and ε are means over polarisations. The film is free-standing and has that mean ε, and the sunlight is AM1.5G. The sphere is far smaller than the wavelength, and a value for a range is a mean over photon energy. The dip is the lowest clear local minimum from 390 to 750 nm, and its place is only rough."], "caution": "Some of these results are doubtful; see the notes after them.", "structure": {"cell": {"a": 6.565, "c": 9.111}, "sites": [["Sr", "2a", 0, 0, 0], ["Ru", "8i", 0.1656, 0.1656, 0.4101], ["Ge", "4c", 0, 0.5, 0], ["Ge", "8i", 0.1834, 0.1834, 0.6992]], "relaxed_in": "r²SCAN", "starting_structure": "a calculated one from the Open Quantum Materials Database"}, "values": {"unscreened_plasma_energy_of_free_electrons_eV": null, "polarisation_of_plasmon_and_onset": "none, as they are those of the mean ε", "lowest_plasmon_eV": null, "interband_onset_eV": null, "reflectance_percent": {"450 nm": 46, "550 nm": 46, "633 nm": 41, "650 nm": 41}, "permittivity_at_633_nm": {"ε1": 12, "ε2": 12}, "dip_in_reflectance": {"wavelength_nm": 650, "reflectance_percent": 41}, "interband_ε2": {"0.5 eV": 63, "0.75 eV": 25, "1 eV": 13, "1.25 eV": 15, "1.5 eV": 16, "2 eV": 13, "3 eV": 21, "5 eV": 11}, "colour_CIELAB": {"L*": 73, "a*": -2, "b*": -1, "C*": 3}, "sunlight_absorbed_by_an_opaque_piece_percent": 53, "daylight_through_a_10_nm_film_percent": 26, "width_of_hyperbolic_range_eV": 0.0, "absorption_of_a_small_sphere_in_water_um2_per_um3": {"400 to 700 nm": 8.6, "700 to 1350 nm": 4.8}, "mean_interband_ε2_from_800_to_2500_nm": 22}, "ground_state": {"method": "r²SCAN", "program": "dft", "energy_above_hull_meV_per_atom": 106, "magnetic_order": "none"}, "notes_on_the_results": {"notes": ["In this method it is a semimetal, whose few free carriers depend on how the Fermi level is smeared. Their plasma energy comes out about 1.1 eV (1.0 across c and 1.3 along c), which is too rough to count as a value, and the plasmon gets none either.", "Up to 8 eV, the mean ε₂ of the transitions between bands has local peaks of 17 at 1.4 eV and 21 at 3.4 eV. It is already over 1 at 0.3 eV, the lowest energy that is looked at, so no onset is given.", "At 633 nm, depending on the polarisation, it reflects 42% across c and 40% along c, a contrast of 2 points.", "Between 0.5 and 5 eV, a small sphere of it in water absorbs with its most prominent peak at 0.89 eV, where its cross-section for each volume is 5.5 μm² per μm³ and ε is −1.1 + 17i for the polarisation that absorbs most. By 5 eV that cross-section has risen further, to 46. The sphere's plasmon needs ε₁ near −3.5 and a small ε₂.", "From 3.45 eV to 3.84 eV, ε₁ is negative for one polarisation and positive for another, and that is the widest of several such stretches. But to count as hyperbolic it has to be larger in size than ε₂ in both, and no such range is 0.05 eV wide. Within that stretch it comes nearest at 3.57 eV, where ε is −3.1 + 19i across c and 3.4 + 21i along c."]}, "run_times": {"this_property": ["r²SCAN single point with independent-particle optics (11 atoms, 7×7×7 k-mesh, 163 bands, k·p interpolation between the k-points): 4.0 min on 4 vCPUs (Intel Xeon)."]}}